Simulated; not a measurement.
{"step": "MoCp2Cl2* + B* → MoCp2Cl* + BCl*", "covered_by": "B*, 42 in the cell, or 24.0 a nm²", "abbreviations": {"Cp": "cyclopentadienyl, C5H5"}, "face": "Mo(110)", "about": "Part of a network of reactions for the thermal atomic layer deposition of Mo on itself. The slab was cut from the crystal at rev-vdW-DF2's lattice (a = 3.149 Å), and is 6.7 Å thick, with its lowest 50% of atoms held. In rev-vdW-DF2's tests of this slab with Cl, CO and an adatom, a finer k-mesh than the energies' moved an energy of adsorption by up to 0.03 eV (1.5%), a wider cell (where the site was the same) by 0.02 eV (0.8%), and more held layers by 0.02 eV (0.9%), where the percentages are of those energies' mean size. ", "method": "Plane-wave PAW DFT in our DFT code. rev-vdW-DF2 made the structures and vibrations, from starts that learned potentials proposed, and r²SCAN+rVV10, optB88-vdW and RPBE are single points on those structures. optB88-vdW is close kin to rev-vdW-DF2, so their agreement shows little. RPBE has no dispersion, so it binds large fragments too weakly, to the slab and to each other. A star marks what is adsorbed. Energies are electronic, with no zero-point energy unless they say so. PET-MAD ran with D3 dispersion. The slab is Mo100, with its lowest 50 atoms held, in a cell of 1.75 nm² by 30 Å, with a dipole correction. Its k-mesh is 2×2 shifted for structures and 3×3 for energies, which are extrapolated from a Gaussian smearing of 0.2 eV. Each energy had a search for lower electronic states. rev-vdW-DF2's also tested for a magnet, and the other methods have spin only where it found one. In a bond or a structure the slab's atoms are marked (s) and the layer's (l), and z is from the slab's highest atom under the layer alone. Atoms count as bonded within 1.22 times the sum of their covalent radii plus 0.1 Å, and hollows of different stacking aren't told apart. Wavenumbers are with the slab held still, so by the reduced mass the stretch of a bond to one of its atoms is too low, by up to about half where that atom is much the lighter. The layer is held still too, so the stretch of a heavy atom's bond to one of its light atoms can be several times too low. The layer serves as the surface. Its atoms stay near their places in the lowest arrangement found in which all touch the slab, and none of the slab's moves by over about 1.8 Å. Each energy is taken against that layer alone. Whatever the equation names is added to the whole layer. Whether such a layer would form, or last at a process's temperature, isn't tested here. Each reactant and product is at its lowest found, in a cell of its own with the whole layer. But MoCp2Cl2* was sought by landing the free molecule, so a lower form may lie behind a barrier. A path may pass through such a form, and the values still count from the given one.", "the_layer_alone_in_rev-vdW-DF2": {"copies_by_their_bonds": {"B to 3 Mo": 34, "B to 4 Mo": 5, "B to 1 Mo": 3}, "contacts_of_bonding_length_between_copies": {"B–B": 69}}, "search": "The learned potential PET-MAD began 36 scans and 80 guesses with the bonds half made, and refined the lowest. DFT tried 2 of its lowest paths, and a lower one may exist. Moves between sites are taken to be faster than the step.", "known_errors": ["Against 15 barriers of small molecules on Ru, Rh, Ir and NiAl, derived from measurements (three are those of functionals that match molecular beams, one of them RPBE), the mean absolute error was 0.41 eV (46% of the mean size) in rev-vdW-DF2, 0.50 (55%) in r²SCAN+rVV10, 0.35 (39%) in optB88-vdW and 0.16 (18%) in RPBE. On average rev-vdW-DF2 put the 7 from the gas 0.56 eV (77%) too low, the 5 splittings on the surface 0.29 eV (31%) too low and the 3 recombinations 0.28 eV (22%) too high. In rev-vdW-DF2, 29 differences between them of over 0.2 eV (0.87 on average) were 58% off, and 86% had the right sign. So rev-vdW-DF2 missed our pass mark (0.2 eV and 25%, with differences under 50% off and 85% right in sign). RPBE met it. Trends between faces are barely tested. No measured case had a halogen, a precursor or a large ligand, or was on Mo or a silicide.", "In all 26 whole reactions that were checked against tabulated enthalpies (of metal halides, carbonyls and RuO₄), all four methods put the way from the gaseous precursor to the film too far uphill, by a mean 1.6 to 1.9 eV a molecule (47% to 57% of the mean size). Their spread doesn't show this error, and how it's shared among the steps is unknown.", "That check is of clean faces. Among spectators only two values were checked, water's binding among O on Ru and CO's barrier to burning among O on Rh (with 0.44 of a layer, against the measured 0.5), and the mean absolute error was 0.18 eV (20% of the mean size) in rev-vdW-DF2, 0.33 (37%) in r²SCAN+rVV10, 0.18 (21%) in optB88-vdW and 0.27 (30%) in RPBE. These are too few for a pass.", "A lower arrangement may exist. A fragment that is no step's reactant has seldom had such a start.", "It found one for 1 of the 2 that had none.", "In 14 random cases with no spin in the narrower cells, VASP's r²SCAN+rVV10 gave the saddles' heights over their two ends within 0.008 eV of this program's on average (1.0% of their mean size), and 0.04 eV at worst."], "outcome": "On the lowest proposed path DFT couldn't converge this step's saddle, so the barrier is only an estimate, which may be too high or too low. The top is no stationary point: DFT relaxed it with its reacting coordinates held where PET-MAD's path was highest, and with springs on any other bond within the adsorbate that was about to part. ", "top_above_the_reactants_eV": {"clean": {"rev-vdW-DF2": 1.49, "r²SCAN+rVV10": 1.63, "optB88-vdW": 1.45, "RPBE": 1.22}}, "in_rev-vdW-DF2": {"apart": {"MoCp2Cl2*": "Cl to 1 B", "B*": "B to 5 B and 1 Mo"}, "at_the_top": {"bonds_to_the_slab_Å": {"B24–B(l)": [1.63, 1.64, 1.69, 1.71, 1.82], "B24–Mo(s)": [2.56]}, "own_bonds_Å": {"Mo1–C2": 2.39, "Mo1–C4": 2.35, "C2–C4": 1.43, "Mo1–C6": 2.31, "C4–C6": 1.42, "Mo1–C8": 2.3, "C6–C8": 1.43, "Mo1–C10": 2.38, "C2–C10": 1.41, "C8–C10": 1.43, "Mo1–C12": 2.4, "Mo1–C14": 2.4, "C12–C14": 1.41, "Mo1–C16": 2.31, "C14–C16": 1.43, "Mo1–C18": 2.28, "C16–C18": 1.43, "Mo1–C20": 2.31, "C12–C20": 1.43, "C18–C20": 1.43, "Mo1–Cl22": 2.31, "Mo1–Cl23": 2.43}, "bader_charge_e": 0.04, "bader_charges_e": {"Mo1": 1.56, "C2": -0.11, "C4": -0.11, "C6": -0.11, "C8": -0.12, "C10": -0.08, "C12": -0.08, "C14": -0.08, "C16": -0.13, "C18": -0.12, "C20": -0.14, "Cl22": -0.51, "Cl23": -0.55, "B24": -0.34}, "work_function_eV": {"the_layer_alone": 5.47, "with_it": 4.8}, "moment_of_the_cell_μB": 0.44}}, "notes": ["The equation's B* is a further atom on the whole layer, which is often bound more weakly than the layer's own, and its coverage isn't the layer's. Handing the same piece to the layer's own atoms is another step, the plain splitting.", "MoCp2Cl2* is bound differently on the clean face (Mo to 1 Mo; C to 2 Mo (×2); C to 1 Mo (×3); H to 1 Mo; Cl to 2 Mo; Cl to 1 Mo), so the two faces' values are of unlike states.", "MoCp2Cl2* is taken as it lands from the gas, with no full bond from its Mo to the slab. A form with one may be much lower, and may be the one in which it lands on another face.", "Some of the clean face's values are from a cell of another width."], "doubts": ["Some of these results are doubtful; see the notes after them."], "notes_on_the_results": {"doubts": ["In rev-vdW-DF2 1 of 5 starts of MoCp2Cl2* on the clean face didn't stay as they were. The lowest of those became Mo(cyclo[CCHCHCHCH])CpCl* + Cl* + H*, 3.15 eV below the given state, which may be short-lived.", "On PET-MAD 28 of 64 starts of MoCp2Cl2* on the clean face broke up, so it may split as it lands. Its state is only the lowest that stayed whole."]}, "run_times": ["a search for a fragment's layers with the learned potential PET-MAD (142 atoms): 2,885 s on 16 vCPUs (AMD EPYC).", "anneals by molecular dynamics, and relaxations with a learned potential, and not DFT (142 atoms): 61 s on one shared H100.", "relaxations with a learned potential, and not DFT (142 atoms): 2 s on one shared H100.", "rev-vdW-DF2 relaxation of a slab in our DFT code, 4 runs (142 atoms): 243 to 473 s each on 16 vCPUs (AMD EPYC).", "rev-vdW-DF2 single point on a slab in our DFT code, with a search for lower electronic states, 2 runs (142 atoms): 94 to 507 s each on 16 vCPUs (AMD EPYC).", "a search for a fragment's poses with the learned potential PET-MAD (165 atoms): 1,593 s on 16 vCPUs (AMD EPYC).", "a search for a step's saddles with the learned potential PET-MAD (166 atoms): 7,185 s on 16 vCPUs (AMD EPYC).", "a run of our DFT code that needed more memory, 2 runs (142 to 166 atoms): 271 to 4,719 s each on 16 vCPUs (AMD EPYC, Intel Xeon).", "rev-vdW-DF2 search for a saddle and its ends in our DFT code, with the learned potential PET-MAD choosing the steps (166 atoms): 6,831 s on 32 vCPUs (AMD EPYC).", "rev-vdW-DF2 single point on a slab in our DFT code, with a search for lower electronic states, 2 runs (142 to 166 atoms): 409 to 806 s each on 32 vCPUs (AMD EPYC, Intel Xeon).", "r²SCAN+rVV10 single point on a slab in our DFT code, with a search for lower electronic states (142 atoms): 440 s on 16 vCPUs (AMD EPYC).", "optB88-vdW single point on a slab in our DFT code, with a search for lower electronic states (142 atoms): 183 s on 16 vCPUs (AMD EPYC).", "RPBE single point on a slab in our DFT code, with a search for lower electronic states (142 atoms): 192 s on 16 vCPUs (AMD EPYC).", "r²SCAN+rVV10 single point on a slab in our DFT code, with a search for lower electronic states (166 atoms): 1,169 s on 32 vCPUs (Intel Xeon).", "optB88-vdW single point on a slab in our DFT code, with a search for lower electronic states (166 atoms): 551 s on 32 vCPUs (Intel Xeon).", "RPBE single point on a slab in our DFT code, with a search for lower electronic states (166 atoms): 1,041 s on 32 vCPUs (Intel Xeon).", "rev-vdW-DF2 force constants of an adsorbate by finite differences in our DFT code, 4 runs (166 atoms): 3,144 to 8,782 s each on 16 vCPUs (AMD EPYC, Intel Xeon)."]}